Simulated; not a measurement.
{"formula": "Ba2CrMoO6", "space_group": "I4/mmm", "property": "band gap", "method": {"name": "HSE06, without phonons or spin–orbit coupling", "program": "dft", "known_error": "In our tests on 44 magnetic insulators of 3d metals, HSE06 missed the measured gap, mostly an edge of absorption, by 0.7 eV on average, and was usually too wide."}, "notes": ["Those differ slightly, which adds to the error of any difference between the runs, and can by itself fail a check.", "Whether the gap is direct is judged in the zone of the magnetic cell, which is twice as large as the crystal's primitive cell and folds its bands.", "An atomic sphere holds only a third to three quarters of a 4d or 5d ion's spin.", "The remaining notes are on the crystal's structure and ground state.", "The gap in r²SCAN+U may be too narrow, but a U on Mo or W can also open a gap in a crystal that is really a metal.", "r²SCAN+U can choose the wrong magnetic order, or give one to a crystal that really has none."], "caution": "Some of these results are doubtful; see the notes after them.", "values": {"band_gap_eV": 1.22, "gap_type": "direct", "least_direct_gap_eV": 1.22, "sizes_of_the_largest_moments_within_atomic_spheres_μB": {"Cr": 2.42, "Mo": 0.5}}, "structure": {"cell": {"a": 5.722, "c": 7.873}, "sites": [["Ba", "4d", 0, 0.5, 0.25], ["Cr", "2a", 0, 0, 0], ["Mo", "2b", 0, 0, 0.5], ["O", "4e", 0, 0, 0.2566], ["O", "8h", 0.2494, 0.2494, 0]], "relaxed_in": "r²SCAN+U (U = 1 eV on Cr and 2.7 eV on Mo)", "starting_structure": "a calculated one from the Materials Project"}, "ground_state": {"method": "r²SCAN+U", "program": "dft", "energy_above_hull_meV_per_atom": 14, "band_gap_eV": 0.82, "magnetic_order": "antiferromagnetic"}, "notes_on_the_results": {"notes": ["HSE06 can hold up moments and open a false gap in a compound of a 4d or 5d metal that is really a metal, as many ruthenates and molybdates are."]}, "run_times": {"this_property": ["HSE06 single point (20 atoms, 32 k-points, spin-polarised): 24 s on 16 vCPUs (AMD EPYC).", "PBEsol+U single point, 2 runs (20 atoms, 18 k-points, spin-polarised): 8 to 9 s each on 4 vCPUs (AMD EPYC).", "PBEsol+U search for the lowest filling of the orbitals (20 atoms, 18 k-points, spin-polarised, light settings): 42 s on 4 vCPUs (AMD EPYC).", "HSE06 single point (20 atoms, 32 k-points, spin-polarised): 88 s on 16 vCPUs (AMD EPYC).", "Together these used 34 vCPU-minutes."]}}